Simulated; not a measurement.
{"formula": "BaZnF4", "space_group": "Cmc2_1", "property": "core-level shift in X-ray photoemission", "of": {"line": "F 1s", "reference": "LiF, in space group 225"}, "method": {"name": "r²SCAN without spin–orbit coupling, with a core electron taken out of one atom in a supercell of 72 atoms, and the valence electrons relaxed (ΔSCF). Our own script subtracts the reference crystal's result", "program": "VASP 6.6.1, with our DFT code and pydefect 0.10.1 for a charged supercell's images", "known_error": "We have set no line of F against a measurement. Counted from the valence band's top, O's line in four ionic oxides came out 1.1 to 1.4 eV too high in our tests, and any such error in the reference's line makes this shift too low, unless this crystal shares it."}, "notes": ["The hole leaves the supercell charged. The screening part includes a correction of +0.84 eV for its periodic images, with the electrons' permittivity of 2.4 to 2.5 that our DFT code gives in r²SCAN.", "Counted from the valence band's top, as the known error's measurements of such crystals are too, a shift tells as much of that top as of the atom's charge. Counted from the Fermi level, as most spectra are, the line would lie higher by up to that top's real distance from the conduction band. The top is r²SCAN's, whose error differs between kinds of state, so a small shift between two crystals with unlike tops may be the functional's.", "The reference is counted from its valence band's top, so the shift is higher than it would be from its Fermi level, by up to its gap. The reference's hole is corrected for its periodic images, and that is subtracted with it.", "The sites of F are numbered as the structure lists them, and a value without a site is the mean over its atoms.", "A positive shift is a higher binding energy than the reference's. The initial-state part is from the level's depth in the ground state, and the screening part is positive where the hole is screened less well than in the reference. Satellites, vibrations and surfaces are left out.", "The level's depth is from the crystal's own cell, and the screening part from two runs of the supercell with the same settings, with the hole and without. There the hole's atom is a species of its own, and the others may have softer PAW files.", "The reference was calculated at its measured structure.", "The remaining notes are on the crystal's structure and ground state.", "The gap of a halide in r²SCAN is typically 25 to 35% too narrow, by our tests."], "values": {"binding_energy_shift_eV": 0.46, "initial_state_part_eV": 1.42, "screening_part_eV": -0.97, "binding_energy_shift_by_site_eV": {"F1": 0.29, "F2": 0.34, "F3": 0.38, "F4": 0.81}, "initial_state_part_by_site_eV": {"F1": 1.34, "F2": 1.27, "F3": 1.29, "F4": 1.8}, "screening_part_by_site_eV": {"F1": -1.04, "F2": -0.94, "F3": -0.91, "F4": -0.98}, "counted_from": "the valence band's top", "reference_counted_from": "the valence band's top"}, "structure": {"cell": {"a": 4.212, "b": 14.497, "c": 5.823}, "sites": [["Ba", "4a", 0, 0.1463, 0], ["Zn", "4a", 0, 0.4122, 0.0375], ["F", "4a", 0, 0.0777, 0.5483], ["F", "4a", 0, 0.3012, 0.2394], ["F", "4a", 0, 0.3312, 0.767], ["F", "4a", 0, 0.4718, 0.3615]], "relaxed_in": "r²SCAN", "starting_structure": "a measured one from the Crystallography Open Database"}, "ground_state": {"method": "r²SCAN", "program": "our DFT code", "energy_above_hull_meV_per_atom": 2, "magnetic_order": "none"}, "notes_on_the_results": {"notes": ["Only the shift is given, since we have no measured line of the reference to set a scale."]}, "run_times": {"this_property": ["Our DFT code, r²SCAN DFPT permittivity and Born charges with their ground state (12 atoms, 48 k-points, further k-points of its own for the field's response): 11 s on 16 vCPUs (AMD EPYC).", "pydefect, image-charge correction, 2 runs: 2 s each on 4 vCPUs (AMD EPYC).", "Our DFT code, r²SCAN DFPT permittivity and Born charges with their ground state (2 atoms, 8×8×8 k-mesh, further k-points of its own for the field's response): 19 s on 4 vCPUs (Intel Xeon).", "Its runs, timed or not, include those on its reference."]}}